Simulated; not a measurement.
{"formula": "Nb4MoSe9S", "space_group": "R3m", "property": "magnetic moments under pressure", "method": {"name": "r²SCAN+rVV10, from cells of slightly less and more volume with the shape and atoms relaxed, at 0 K", "program": "dft", "known_error": "In our tests of r²SCAN on three strongly magnetic metals, the net moment's fall with pressure was within 12% of the measured one in two of them, but three times too small in YFe₂, and in 29 crystals whose d ln m/d ln V was 1 or more, another meta-GGA found no magnetic order in half, and typically differed by a factor of two in the rest."}, "notes": ["Its molecules, chains or layers are only weakly bound to one another, so the modulus, and any slope per GPa, is rough.", "The remaining notes are on the crystal's structure and ground state.", "r²SCAN+rVV10 can give a metal moments that are too large, or that the real one lacks, and can choose the wrong order."], "caution": "The crystal's structure or ground state is in some doubt; see the notes after the results.", "structure": {"cell": {"a": 3.427, "c": 96.313}, "sites": [["Nb", "3a", 0, 0, 0], ["Nb", "3a", 0, 0, 0.2], ["Nb", "3a", 0, 0, 0.4008], ["Nb", "3a", 0, 0, 0.7987], ["Mo", "3a", 0, 0, 0.6001], ["Se", "3a", 0, 0, 0.05], ["Se", "3a", 0, 0, 0.085], ["Se", "3a", 0, 0, 0.25], ["Se", "3a", 0, 0, 0.2836], ["Se", "3a", 0, 0, 0.4832], ["Se", "3a", 0, 0, 0.6492], ["Se", "3a", 0, 0, 0.6842], ["Se", "3a", 0, 0, 0.8492], ["Se", "3a", 0, 0, 0.8841], ["S", "3a", 0, 0, 0.4498]], "relaxed_in": "r²SCAN+rVV10", "starting_structure": "a calculated one, made by putting other elements into a structure from the Materials Project or the Crystallography Open Database and relaxing it with the learned potential PET-OMat"}, "values": {"log_moment_slope_with_log_volume": 0.93, "hydrostatic_bulk_modulus_GPa": 36.1}, "ground_state": {"method": "r²SCAN+rVV10", "program": "dft", "energy_above_hull_meV_per_atom": 12, "magnetic_order": "ferromagnetic", "kind_of_order_is_decided_in_this_method": false}, "notes_on_the_results": {"notes": ["With 2% less and more volume (steps of 0.02 in ln V), and the shape and atoms relaxed, in the same magnetic order, the pressure changes by +0.81 and −0.64 GPa, which is a bulk modulus of 36.1 GPa. Each 1% of volume changes a by 0.13% and c by 0.75%.", "The integral of the spin density's size, which is 0.26 μB per atom, changes by −1.92% when squeezed and by +1.80% when stretched, so d ln m/d ln V is 0.93. The net moment changes by −0.046 and +0.055 μB per formula unit.", "The remaining notes are on the crystal's structure and ground state.", "The crystal's relaxation moved far from the starting structure.", "The magnetic order is undecided, since the lowest states are too close to rank with confidence."]}, "run_times": {"this_property": ["r²SCAN+rVV10 relaxation in a fixed cell, 5 runs (15 atoms, 361 k-points, spin-polarised): from 52 s (1 step) to 2.2 min (5 steps) on 16 vCPUs (AMD EPYC), summing to 7.1 min."]}}